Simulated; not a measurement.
{"series": "Core levels of the products of the adsorption of the hydrogen halides on bare amorphous Al₂O₃", "what_changes": "the halogen", "about": "These values are gathered from the members' own records, and the series may have further members that aren't given here. A pair of members is compared in the methods that have both. The methods disagree on it if two put it in opposite orders, each by more than any stated margin, and it's otherwise too close to tell if one is within that margin. Signs are counted likewise. A percentage is null where the mean size is within the margin. Agreement between methods doesn't show that they're right.", "quantities": [{"quantity": "shift of the named atom's line from the free molecule's, in eV", "methods_and_checks": ["Plane-wave PAW DFT in VASP 6.6.1, as the difference of total energies with and without a core hole, corrected on a surface for the hole's periodic images. Each functional takes the same structure, which r²SCAN+rVV10 in our DFT code relaxed, mostly from a learned potential's proposal. Each element's binding energies are tied to one measured line, so the functionals' agreement on their size shows little, and it's their changes between members that test them. The runs have a frozen core, and on our test molecules r²SCAN's 2p shifts of Al, Si, P and S were on average 6 to 7% larger than all-electron PySCF's, by up to 0.6 eV, and some metals' were off by as large a share or more. A small shift whose initial- and final-state parts nearly cancel can be off by a larger one. A member with unlike atoms of an element gives the sort that its note names. Unless the quantity names an element, that atom can be of another element from one member to the next, as the one that binds comes first. Outside metals each face has its own zero, its vacuum level, so a change of binding energy between faces includes that of their potentials, and spectra wouldn't show it as it stands. Members can differ in their site and coverage, and their own records have the known errors."], "members": [{"member": "HF", "note": "1s of F, bonded to Al of the surface; counted from free HF's F bonded to H; its sort is unchecked against measurements", "r²SCAN": -3.04, "HSE06": -3.12, "PBEsol": -3.03}, {"member": "HCl", "note": "2p3/2 of Cl, bonded to Al of the surface; counted from free HCl's Cl bonded to H; its sort is unchecked against measurements", "r²SCAN": -3.0, "HSE06": -3.01, "PBEsol": -2.99}, {"member": "HBr", "note": "3d5/2 of Br, bonded to Al of the surface; counted from free HBr's Br bonded to H; its sort is unchecked against measurements", "r²SCAN": -2.74, "HSE06": -2.74, "PBEsol": -2.73}], "agreement": {"margin": 0.1, "all methods": {"on_each_member's_sign": {"agree": 3, "disagree": 0}, "on_each_pair's_order": {"agree": 2, "disagree": 0, "too_close_to_tell": 1}}, "HSE06 against r²SCAN": {"on_each_member's_sign": {"agree": 3, "disagree": 0}, "on_each_pair's_order": {"agree": 2, "disagree": 0, "too_close_to_tell": 1}, "mean_difference": -0.03, "mean_absolute_difference_as_percent_of_the_mean_size": 1.0, "mean_absolute_difference_in_changes_between_members_as_percent_of_their_mean_size": 26.7}, "PBEsol against r²SCAN": {"on_each_member's_sign": {"agree": 3, "disagree": 0}, "on_each_pair's_order": {"agree": 2, "disagree": 0, "too_close_to_tell": 1}, "mean_difference": 0.01, "mean_absolute_difference_as_percent_of_the_mean_size": 0.3, "mean_absolute_difference_in_changes_between_members_as_percent_of_their_mean_size": 0.0}}}, {"quantity": "shift from the substrate's own line, of a surface atom that the species has changed, in eV", "methods_and_checks": ["Plane-wave PAW DFT in VASP 6.6.1, as the difference of total energies with and without a core hole, corrected on a surface for the hole's periodic images. Each functional takes the same structure, which r²SCAN+rVV10 in our DFT code relaxed, mostly from a learned potential's proposal. Each element's binding energies are tied to one measured line, so the functionals' agreement on their size shows little, and it's their changes between members that test them. The runs have a frozen core, and on our test molecules r²SCAN's 2p shifts of Al, Si, P and S were on average 6 to 7% larger than all-electron PySCF's, by up to 0.6 eV, and some metals' were off by as large a share or more. A small shift whose initial- and final-state parts nearly cancel can be off by a larger one. A member with unlike atoms of an element gives the sort that its note names. Unless the quantity names an element, that atom can be of another element from one member to the next, as the one that binds comes first. Outside metals each face has its own zero, its vacuum level, so a change of binding energy between faces includes that of their potentials, and spectra wouldn't show it as it stands. Members can differ in their site and coverage, and their own records have the known errors."], "members": [{"member": "HF", "note": "2p3/2 of surface Al bonded to 3 O, and to F of the species; its sort is unchecked against measurements", "r²SCAN": 0.44, "HSE06": 0.46, "PBEsol": 0.49}, {"member": "HCl", "note": "2p3/2 of surface Al bonded to 3 O, and to Cl of the species; its sort is unchecked against measurements", "r²SCAN": -0.08, "HSE06": -0.07, "PBEsol": -0.03}, {"member": "HBr", "note": "2p3/2 of surface Al bonded to 3 O, and to Br of the species; its sort is unchecked against measurements", "r²SCAN": -0.1, "HSE06": -0.1, "PBEsol": -0.06}], "agreement": {"margin": 0.1, "all methods": {"on_each_member's_sign": {"agree": 1, "disagree": 0, "too_close_to_tell": 2}, "on_each_pair's_order": {"agree": 2, "disagree": 0, "too_close_to_tell": 1}}, "HSE06 against r²SCAN": {"on_each_member's_sign": {"agree": 1, "disagree": 0, "too_close_to_tell": 2}, "on_each_pair's_order": {"agree": 2, "disagree": 0, "too_close_to_tell": 1}, "mean_difference": 0.01, "mean_absolute_difference_as_percent_of_the_mean_size": 4.8, "mean_absolute_difference_in_changes_between_members_as_percent_of_their_mean_size": 3.7}, "PBEsol against r²SCAN": {"on_each_member's_sign": {"agree": 1, "disagree": 0, "too_close_to_tell": 2}, "on_each_pair's_order": {"agree": 2, "disagree": 0, "too_close_to_tell": 1}, "mean_difference": 0.0467, "mean_absolute_difference_as_percent_of_the_mean_size": 22.6, "mean_absolute_difference_in_changes_between_members_as_percent_of_their_mean_size": 1.9}}}]}